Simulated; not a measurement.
{"formula": "ZrMnPd6", "space_group": "P4/mmm", "property": "magnetocrystalline anisotropy and orbital moments", "method": {"name": "r²SCAN with spin–orbit coupling, in the projected form, by second variation, summed by tetrahedra", "program": "dft", "known_error": "On 20 ferromagnetic metals in our tests, given their measured structures and orders, it had the measured easy direction for 16 and the anisotropy constant within a factor of two for 10, but another order can reverse its sign. r²SCAN has no unique form for spins that can tilt. On 60 random magnets with small cells, in the DFT code but with smearing, older PAW data and coarser k-meshes, the spin–orbit part in its multicollinear form, which we trust less, differed from the projected form's by a median of 21%, and had the other sign for 6. In the projected form, second variation came within 10% of self-consistent runs for 56 of the 58 of those that had both."}, "notes": ["These values belong to the calculated collinear order, which may well not be the real one, and another order would have others.", "The anisotropy is for 0 K, and includes the dipolar energy. We haven't tested the orbital moments against measurements.", "An element's sites are numbered as they come in the structure.", "The remaining notes are on the crystal's structure and ground state.", "r²SCAN can give a metal moments that are too large, or that the real one lacks, and can choose the wrong order."], "caution": "The crystal's structure or ground state is in some doubt; see the notes after the results.", "values": {"anisotropy_constant_MJ_per_m3": -0.26, "anisotropy_energy_meV_per_magnetic_atom": -0.2, "easy_plane_at_right_angles_to": "c", "direction_is_clear_of_the_k_point_error": true, "orbital_moments_μB": {"spins along c": {"Mn": 0.013, "Pd2": -0.004, "Pd3": 0.004}, "spins along a": {"Mn": 0.013, "Pd2": -0.001, "Pd3": 0.003}}}, "structure": {"cell": {"a": 3.959, "c": 7.894}, "sites": [["Zr", "1a", 0, 0, 0], ["Mn", "1b", 0, 0, 0.5], ["Pd", "1c", 0.5, 0.5, 0], ["Pd", "1d", 0.5, 0.5, 0.5], ["Pd", "4i", 0, 0.5, 0.2525]], "relaxed_in": "r²SCAN", "starting_structure": "a calculated one from the Alexandria database"}, "ground_state": {"method": "r²SCAN", "program": "dft", "energy_above_hull_meV_per_atom": 1, "magnetic_order": "antiferromagnetic", "kind_of_order_is_decided_in_this_method": false}, "notes_on_the_results": {"notes": ["In the calculated order, spins are parallel out to 5.60 Å, and opposed in all of the Mn–Mn pairs at 7.89 Å and in none at 7.92 Å. The real crystal's pattern can be another.", "Spin–orbit coupling is added to the collinear state by second variation. In r²SCAN the spin moments within atomic spheres are Mn ±4.26, Pd2 ±0.07, Pd3 ±0.06 μB.", "The spins lie in the plane at right angles to c. Along c they cost 0.198 meV per magnetic atom more, so K = −0.256 MJ/m³, to within about 0.026 from the k-points and how they are summed.", "In meV per magnetic atom, the energy along a less that along c is made of −0.055 from spin–orbit coupling in second variation with smearing, −0.026 from removing the smearing and −0.117 from the dipolar fields between the atoms (without a sample's shape). Half the change in each element's spin–orbit energy is Zr −0.004, Mn +0.024, Pd −0.073. That splits what two elements cause together equally between them, and would add up to the first part if second order were exact.", "Orbital moments are means over a site's atoms, projected on orthogonalised (Löwdin) atomic orbitals, in second variation, and positive where parallel to the atom's spin.", "The dipolar part is summed over the spin density of the run without spin–orbit coupling. It leaves out each atom's field on itself, taking an atom to be all the points that lie nearest to it.", "In its projected form, r²SCAN sees the spin density only along the direction that is being tested, so a tilt of the spins away from that direction has no exchange field.", "The finest k-mesh has 1,600 points. The directions' energies are summed on it by tetrahedra, which have no smearing but converge more slowly with the k-mesh. The density, the spin and orbital moments and the elements' shares have a Gaussian smearing of 0.1 eV. The PAW data and the cutoff, of 528 eV, are the defaults of the DFT code.", "The remaining notes are on the crystal's structure and ground state.", "The magnetic order is undecided, since the lowest states are too close to rank with confidence."]}, "run_times": {"this_property": ["r²SCAN single point (16 atoms, 200 k-points, spin-polarised): 32 s on 8 vCPUs (Intel Xeon).", "NumPy and SciPy, dipolar sum over the spin density: 8 s on 8 vCPUs (Intel Xeon).", "r²SCAN single point with force-theorem magnetic anisotropy, continued from the converged state (16 atoms, 200 k-points, 1,600-point k-mesh for the non-self-consistent bands, spin-polarised): 4.8 min on 8 vCPUs (Intel Xeon).", "Together these used 43 vCPU-minutes."]}}